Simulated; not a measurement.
{"formula": "ZnNiScO4", "space_group": "C2/c", "property": "phonon spectrum", "method": {"name": "harmonic phonons by finite displacements in r²SCAN+U", "program": "The DFT code for the forces and phonopy 4.13 for the interpolation, with our own scripts for the force constants and sums", "known_error": "In our tests of r²SCAN on magnetic insulators, mostly with a U, the highest optical frequency at Γ, without any longitudinal shift, was typically 1% from the measured one and at worst 35% (17 crystals), and the entropy, which lacks the spins' part, up to 22% too low (4)."}, "notes": ["The force constants are from frozen waves at 6 distinct wavevectors, on a superlattice that is at least 11 Å across.", "Its magnetic state has less symmetry than its space group, as has any distortion that comes with it, which can split modes, and where it makes two kinds of one named point, the softer is listed.", "The LO–TO splitting is from Born charges and ε∞ found by perturbation theory with PBEsol+U, on the crystal as relaxed in PBEsol+U, with a U of 6.2 eV on Ni, so the longitudinal modes and the highest frequency are less sure than the rest.", "The sums over the modes are given whether or not the crystal survives to each temperature, and leave out anharmonicity, thermal expansion and the spins' part.", "An instability between the calculated wavevectors could be missed, as could a weak one to a uniform strain.", "The Debye temperature is that of a Debye spectrum with the same mean frequency, and can lie far from the usual one, which rests on the sound waves.", "The dispersion's lines are in the reciprocal axes of the conventional cell, and run from Γ up to the wave that doubles the primitive cell. A point with * is interpolated, which is least sure for the lowest branches, and can make a real mode imaginary. At ζ = 0 the longitudinal modes have their shift for that direction.", "Wavevectors q are in the reciprocal axes of the conventional cell. After ≡ comes the shortest equivalent one.", "The remaining notes are on the crystal's structure and ground state.", "In our tests on oxides, the gap in r²SCAN with a U missed measured ones by 0.5 eV on average, and was about as often too wide as too narrow.", "r²SCAN+U can choose the wrong magnetic order, or give one to a crystal that really has none.", "With a U, an order of the d orbitals can distort a crystal far more than it really does."], "caution": "Some of these results are doubtful; see the notes after them.", "structure": {"cell": {"a": 8.385, "b": 8.226, "c": 6.03, "beta": 133.01}, "sites": [["Zn", "4e", 0, 0.3657, 0.25], ["Ni", "4a", 0, 0, 0], ["Sc", "4c", 0.25, 0.25, 0], ["O", "8f", 0.0088, 0.2316, 0.5258], ["O", "8f", 0.2268, 0.0018, 0.4919]], "relaxed_in": "r²SCAN+U (U = 2.4 eV on Ni)", "starting_structure": "a calculated one from the Alexandria database"}, "values": {"has_imaginary_modes": false, "highest_frequency_cm-1": 660, "optical_frequencies_at_gamma_cm-1": [130, 136, 153, 162, 168, 168, 183, 187, 191, 225, 265, 293, 299, 313, 316, 316, 342, 359, 373, 379, 418, 422, 428, 446, 446, 467, 479, 482, 482, 494, 510, 543, 546, 547, 556, 581, 597, 635, 658], "frequencies_at_zone_boundary_cm-1": {"q = (1/2, 1/2, 1/2)": [86, 93, 118, 119, 127, 154, 156, 180, 191, 202, 210, 218, 245, 249, 264, 288, 308, 311, 321, 359, 361, 382, 385, 410, 412, 431, 456, 460, 461, 488, 495, 506, 512, 515, 538, 545, 552, 579, 584, 604, 639, 655], "q = (1/2, 1/2, 0)": [91, 102, 110, 122, 140, 150, 170, 172, 183, 211, 229, 229, 254, 261, 284, 294, 310, 313, 326, 336, 353, 380, 382, 388, 435, 453, 453, 460, 474, 479, 485, 489, 505, 518, 530, 532, 558, 576, 607, 611, 629, 649], "q = (0, 0, 1/2)": [106, 106, 124, 124, 153, 153, 172, 172, 199, 199, 231, 231, 251, 251, 272, 272, 311, 311, 342, 342, 363, 363, 383, 383, 436, 436, 463, 463, 481, 481, 500, 500, 503, 503, 545, 545, 556, 556, 614, 614, 621, 621], "q = (1, 0, 0) ≡ (0, 1, 0)": [107, 112, 128, 134, 151, 156, 164, 183, 184, 205, 228, 237, 240, 254, 268, 284, 289, 300, 325, 326, 388, 391, 393, 405, 415, 443, 452, 458, 477, 485, 490, 508, 535, 536, 540, 546, 557, 565, 569, 604, 611, 648], "q = (1, 0, 1/2)": [117, 117, 128, 128, 154, 154, 172, 172, 209, 209, 244, 244, 254, 254, 267, 267, 300, 300, 329, 329, 351, 351, 405, 405, 444, 444, 463, 463, 478, 478, 501, 501, 525, 525, 528, 528, 563, 563, 612, 612, 618, 618]}, "dispersion_cm-1": {"(ζ, 0, 0)": {"ζ = 0": [0, 0, 0, 133, 136, 153, 162, 168, 168, 183, 187, 192, 225, 265, 293, 301, 316, 316, 337, 350, 359, 373, 379, 418, 422, 437, 446, 465, 467, 482, 482, 494, 506, 510, 543, 547, 556, 563, 581, 597, 635, 658], "ζ = 1/2*": [91, 100, 114, 136, 146, 153, 173, 185, 187, 197, 199, 237, 242, 248, 296, 299, 304, 313, 332, 341, 344, 370, 391, 394, 434, 451, 455, 456, 475, 480, 489, 502, 504, 522, 537, 544, 547, 570, 584, 616, 635, 636], "ζ = 1": [107, 112, 128, 134, 151, 156, 164, 183, 184, 205, 228, 237, 240, 254, 268, 284, 289, 300, 325, 326, 388, 391, 393, 405, 415, 443, 452, 458, 477, 485, 490, 508, 535, 536, 540, 546, 557, 565, 569, 604, 611, 648]}, "(0, ζ, 0)": {"ζ = 0": [0, 0, 0, 130, 137, 153, 162, 168, 170, 183, 187, 191, 231, 276, 293, 299, 313, 316, 317, 341, 359, 373, 379, 418, 428, 446, 446, 446, 477, 479, 482, 482, 494, 534, 543, 546, 547, 581, 597, 600, 635, 658], "ζ = 1/2*": [71, 84, 126, 132, 144, 152, 163, 167, 179, 185, 187, 221, 221, 274, 277, 291, 312, 319, 324, 327, 371, 379, 401, 411, 421, 427, 453, 468, 469, 477, 483, 495, 510, 528, 534, 548, 554, 581, 591, 607, 622, 659], "ζ = 1": [107, 112, 128, 134, 151, 156, 164, 183, 184, 205, 228, 237, 240, 254, 268, 284, 289, 300, 325, 326, 388, 391, 393, 405, 415, 443, 452, 458, 477, 485, 490, 508, 535, 536, 540, 546, 557, 565, 569, 604, 611, 648]}, "(0, 0, ζ)": {"ζ = 0": [0, 0, 0, 131, 136, 153, 164, 168, 168, 184, 187, 192, 225, 265, 293, 299, 316, 316, 341, 354, 359, 373, 379, 418, 422, 441, 446, 463, 467, 482, 482, 494, 494, 510, 543, 547, 554, 556, 593, 597, 635, 658], "ζ = 1/4*": [68, 71, 118, 125, 131, 155, 162, 177, 184, 191, 200, 205, 230, 258, 286, 301, 308, 316, 330, 358, 364, 374, 377, 397, 426, 441, 448, 471, 474, 483, 487, 491, 511, 512, 530, 546, 556, 556, 600, 604, 628, 648], "ζ = 1/2": [106, 106, 124, 124, 153, 153, 172, 172, 199, 199, 231, 231, 251, 251, 272, 272, 311, 311, 342, 342, 363, 363, 383, 383, 436, 436, 463, 463, 481, 481, 500, 500, 503, 503, 545, 545, 556, 556, 614, 614, 621, 621]}}, "density_of_states": {"bin_width_cm-1": 40, "percent_of_modes": [0, 1, 4, 9, 9, 6, 5, 8, 5, 8, 5, 9, 10, 8, 4, 6, 2]}, "mean_frequency_cm-1": 362, "mean_frequency_by_element_cm-1": {"Zn": 179, "Ni": 282, "Sc": 286, "O": 447}, "debye_temperature_of_the_mean_frequency_K": 695, "widest_gap_cm-1": 0, "zero_point_energy_meV_per_atom": 67.3, "vibrational_free_energy_meV_per_atom": {"50 K": 67, "100 K": 66, "200 K": 59, "298 K": 44, "600 K": -36, "1000 K": -199}, "vibrational_entropy_J_per_K_mol_atoms": {"50 K": 0.7, "100 K": 3.5, "200 K": 10.8, "298 K": 17.6, "600 K": 32.6, "1000 K": 44.8}, "isochoric_heat_capacity_J_per_K_mol_atoms": {"50 K": 2.0, "100 K": 6.7, "200 K": 14.7, "298 K": 19.0, "600 K": 23.2, "1000 K": 24.3}, "isochoric_specific_heat_at_298_K_J_per_g_K": 0.572, "mean_on_site_force_constant_N_per_m": {"Zn": 151, "Ni": 342, "Sc": 265, "O": 204}, "rms_displacement_along_one_axis_at_298_K_Å": {"Zn": 0.076, "Ni": 0.061, "Sc": 0.07, "O": 0.073}, "rms_displacement_along_one_axis_at_0_K_Å": {"Zn": 0.041, "Ni": 0.036, "Sc": 0.041, "O": 0.053}, "rms_displacement_by_axis_at_298_K_Å": {"Zn": {"a": 0.076, "b": 0.077, "c": 0.07}, "Ni": {"a": 0.057, "b": 0.058, "c": 0.062}, "Sc": {"a": 0.068, "b": 0.074, "c": 0.076}, "O": {"a": 0.071, "b": 0.072, "c": 0.073}}}, "ground_state": {"method": "r²SCAN+U", "program": "dft", "energy_above_hull_meV_per_atom": 55, "magnetic_order": "antiferromagnetic", "kind_of_order_is_decided_in_this_method": false}, "notes_on_the_results": {"notes": ["The optical frequencies at Γ are without the shift of the longitudinal modes, which takes none above the highest.", "The zone's boundary is listed only where a wave doubles the cell. The softest mode there has 34% of its kinetic energy on Sc, 28% on Zn, 24% on O and 14% on Ni. Sc moves furthest.", "The spectrum has no gap wider than 6 cm⁻¹.", "The forces are those of its calculated antiferromagnetic order at 0 K.", "Its d or f orbitals are ordered, and how its modes split depends on which of their states the search found.", "The remaining notes are on the crystal's structure and ground state.", "The crystal's relaxation began in space group Imma with 14 atoms in the primitive cell, and didn't keep that symmetry.", "The magnetic order is undecided, since the lowest states are too close to rank with confidence.", "The gap depends on the order: in r²SCAN+U and on the same k-points, another state, with a net moment of 1.0 μB per formula unit, has a gap that is 0.20 eV narrower."]}, "run_times": {"this_property": ["r²SCAN+U single point, 193 runs (spin-polarised): from 74 s (28 atoms, 192 k-points) to 5.5 min (56 atoms, 96 k-points) on 16 vCPUs (AMD EPYC), summing to 10 h.", "PBEsol+U single point, 5 runs (spin-polarised): from 15 s (28 atoms, 32 k-points) to 36 s (28 atoms, 147 k-points) on 16 vCPUs (AMD EPYC), summing to 1.9 min.", "PBEsol+U search for the lowest filling of the orbitals (28 atoms, 8 k-points, spin-polarised, light settings): 46 s on 4 vCPUs (AMD EPYC).", "PBEsol+U relaxation (28 atoms, 72 k-points, spin-polarised, 7 steps): 82 s on 16 vCPUs (AMD EPYC).", "PBEsol+U single point with band energies, 3 runs (14 atoms, 245 k-points, spin-polarised): from 16 s (bands at 39 k-points) to 23 s (bands at 423 k-points) on 16 vCPUs (AMD EPYC), summing to 56 s.", "PBEsol+U DFPT permittivity and Born charges with their ground state (14 atoms, 245 k-points, 8×8×8 k-mesh for the density and further k-points of its own for the field's response, spin-polarised): 10 min on 16 vCPUs (AMD EPYC).", "phonopy, phonon spectrum and thermal properties from given force constants (14 atoms): 7 s on 4 vCPUs (AMD EPYC).", "phonopy, phonon density of states from given force constants (14 atoms): 4 s on 4 vCPUs (AMD EPYC).", "phonopy, phonon dispersion from given force constants (14 atoms): 2 s on 4 vCPUs (AMD EPYC).", "Together these used 169 vCPU-hours."]}}